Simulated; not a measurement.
{"series": "Decomposition of Pt(CO)2(L)2 in the gas", "what_changes": "the ligand L", "about": "These values are gathered from the members' own records, and the series may have further members that aren't given here. A pair of members is compared in the methods that have both. The methods disagree on it if two put it in opposite orders, each by more than any stated margin, and it's otherwise too close to tell if one is within that margin. Signs are counted likewise. A percentage is null where the mean size is within the margin. Agreement between methods doesn't show that they're right.", "quantities": [{"quantity": "log10 of the forward rate per second of the first step of decomposition, or of a ceiling on it, at 300 °C", "methods_and_checks": ["Single points in Gaussian bases in the DFT code, on PBE0-D3(BJ) structures, for the single steps that a search with the learned potential OrbMol-v2 found likeliest. Saddles have transition-state theory's rates, and bonds that break without one a ceiling, from rejoining at every collision. The rates are for 10 Pa of the vapour in 100 Pa of N2, and are forward ones alone, so less is lost where the products rejoin. Surfaces, chains and routes of several steps aren't counted, and can be far faster. Against 5 measured rates of silanes' and aluminium alkyls' eliminations at high pressure, the rates were off by a mean factor of 18.1 in ωB97M-V, 19.8 in PBE0-D3(BJ) and 86.0 in r²SCAN-D4. As free-energy barriers, in ωB97M-V, 8 differences between them of over 0.2 eV (0.68 on average) were 29% off, and 100% had the right sign. So ωB97M-V missed our pass mark (tenfold, with differences under 50% off and 85% right in sign). No transition metal's rate was checked, nor the slowing at low pressure."], "members": [{"member": "Pt(CH3)2(CO)2", "note": "In ωB97M-V at 300 °C the fastest is Pt(CH3)2(CO)2 → Pt(CH3)2(CO) + CO, which has only a ceiling. It's for single molecules, with no oligomer counted.", "ωB97M-V": 4.1, "PBE0-D3(BJ)": 3.3, "r²SCAN-D4": 3.0, "ωB97M(2)": 3.7, "CCSD(T)": 4.2}, {"member": "PtCl2(CO)2", "note": "In ωB97M-V at 300 °C the fastest is PtCl2(CO)2 → PtCl2(CO) + CO, which has only a ceiling. It's for single molecules, with no oligomer counted.", "ωB97M-V": 0.8, "PBE0-D3(BJ)": -0.3, "r²SCAN-D4": -0.8, "ωB97M(2)": 0.0, "CCSD(T)": 0.5}], "agreement": {"margin": 0.5, "all methods": {"on_each_member's_sign": {"agree": 1, "disagree": 1}, "on_each_pair's_order": {"agree": 1, "disagree": 0}}, "PBE0-D3(BJ) against ωB97M-V": {"on_each_member's_sign": {"agree": 1, "disagree": 0, "too_close_to_tell": 1}, "on_each_pair's_order": {"agree": 1, "disagree": 0}, "mean_difference": -0.95, "mean_absolute_difference_as_percent_of_the_mean_size": 38.8, "mean_absolute_difference_in_changes_between_members_as_percent_of_their_mean_size": 9.1}, "r²SCAN-D4 against ωB97M-V": {"on_each_member's_sign": {"agree": 1, "disagree": 1}, "on_each_pair's_order": {"agree": 1, "disagree": 0}, "mean_difference": -1.35, "mean_absolute_difference_as_percent_of_the_mean_size": 55.1, "mean_absolute_difference_in_changes_between_members_as_percent_of_their_mean_size": 15.2}, "ωB97M(2) against ωB97M-V": {"on_each_member's_sign": {"agree": 1, "disagree": 0, "too_close_to_tell": 1}, "on_each_pair's_order": {"agree": 1, "disagree": 0}, "mean_difference": -0.6, "mean_absolute_difference_as_percent_of_the_mean_size": 24.5, "mean_absolute_difference_in_changes_between_members_as_percent_of_their_mean_size": 12.1}, "CCSD(T) against ωB97M-V": {"on_each_member's_sign": {"agree": 1, "disagree": 0, "too_close_to_tell": 1}, "on_each_pair's_order": {"agree": 1, "disagree": 0}, "mean_difference": -0.1, "mean_absolute_difference_as_percent_of_the_mean_size": 8.2, "mean_absolute_difference_in_changes_between_members_as_percent_of_their_mean_size": 12.1}}}]}